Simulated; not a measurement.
{"material": "Cu(111) on WSi₂(110) (molybdenum disilicide structure)", "family": "metal films on silicides and a germanide", "design": {"metal": "Cu(111)", "substrate": "WSi2(110)"}, "interface": "Cu(111) on WSi₂(110) (molybdenum disilicide structure)", "metal_structure": "fcc", "model": "A clean film on a clean face, at 0 K. It is strained to a common cell with at least six of its atoms to a layer, and never to a smaller one or a multiple of that, even where the two lattices match, so it usually meets the face at many different sites. The work of adhesion is the work to part them, or twice the metal's surface energy if that is less. The contact angle follows from it by the Young–Dupré equation.", "method": "r²SCAN+rVV10 with PAW at 450 eV, in the DFT code. The learned potential PET-MAD searched for the face's reconstruction and the film's placing, and DFT relaxed the lowest that it found, with the ceramic's lower half held and the film's outer layers rigid. There is no dipole correction. Each material's crystal and surface energy, and an insulator's band edges, were calculated once beforehand, and aren't among this design's timed runs.", "check_against_measurements": {"summary": "No measurement of wetting was found for these crystals, so the values are unchecked. On insulating oxides and halides, the same method's changes were 0.73 J/m² off, against 0.84 for predicting none.", "properties": {}}, "work_of_adhesion_J_per_m2": 3.33, "work_to_part_J_per_m2": 3.33, "work_to_part_before_sides_relax_J_per_m2": 3.5, "work_to_part_by_PET_MAD_J_per_m2": 2.89, "contact_angle_degrees": 37, "metal_surface_energy_J_per_m2": 1.85, "ceramic_surface_energy_mean_of_both_faces_J_per_m2": 2.69, "first_layer_above_highest_ceramic_atom_angstrom": 2.11, "first_layer_to_nearest_ceramic_atom": {"Cu–W": {"least_angstrom": 2.53, "mean_angstrom": 2.8}, "Cu–Si": {"least_angstrom": 2.33, "mean_angstrom": 2.53}}, "in_the_top_angstrom_of_a_cell_of_the_bare_face": "2 Si and 1 W", "area_angstrom2": 70.7, "film_principal_strains": [-0.0013, -0.0085], "angle_as_laid_between_film_shortest_in_plane_bond_and_face_shortest_repeat_degrees": 13.8, "k_mesh": [3, 3, 1], "crystals": ["WSi₂ is indexed in I4/mmm, with a = 3.205 Å, c = 7.796 Å, as DFT relaxed it. It started from the Crystallography Open Database's entry 1532195, which PET-MAD relaxed first."], "structure_relaxed_by_PET_MAD": {"cell_angstrom": [[4.46, 7.838, 0.0], [-9.018, 0.0, 0.0], [0.0, 0.0, 26.291]], "elements": ["W", "W", "W", "W", "Si", "Si", "Si", "Si", "Si", "Si", "Si", "Si", "W", "W", "W", "W", "Si", "Si", "Si", "Si", "Si", "Si", "Si", "Si", "W", "W", "W", "W", "Si", "Si", "Si", "Si", "Si", "Si", "Si", "Si", "W", "W", "W", "W", "Si", "Si", "Si", "Si", "Si", "Si", "Si", "Si", "Cu", "Cu", "Cu", "Cu", "Cu", "Cu", "Cu", "Cu", "Cu", "Cu", "Cu", "Cu", "Cu", "Cu", "Cu", "Cu", "Cu", "Cu", "Cu", "Cu", "Cu", "Cu", "Cu", "Cu", "Cu", "Cu", "Cu", "Cu", "Cu", "Cu", "Cu", "Cu", "Cu", "Cu", "Cu", "Cu", "Cu", "Cu", "Cu", "Cu", "Cu", "Cu", "Cu", "Cu", "Cu", "Cu", "Cu", "Cu", "Cu", "Cu", "Cu", "Cu"], "positions_angstrom": [[-1.139, 1.958, 5.678], [1.091, 5.877, 5.678], [-5.648, 1.958, 5.678], [-3.418, 5.877, 5.678], [1.142, 3.285, 5.501], [3.372, 7.204, 5.501], [-3.366, 3.285, 5.501], [-1.136, 7.204, 5.501], [-3.421, 0.632, 5.5], [-1.191, 4.55, 5.5], [-7.93, 0.632, 5.5], [-5.7, 4.55, 5.5], [-4.509, 0.0, 7.82], [-2.279, 3.919, 7.82], [0.0, 0.0, 7.82], [2.23, 3.919, 7.82], [-2.253, 1.312, 7.82], [-0.023, 5.231, 7.82], [-6.762, 1.312, 7.82], [-4.531, 5.231, 7.82], [-0.026, 2.607, 7.82], [2.204, 6.526, 7.82], [-4.535, 2.607, 7.82], [-2.305, 6.526, 7.82], [-1.139, 1.964, 10.07], [1.087, 5.873, 10.066], [-5.651, 1.959, 10.057], [-3.42, 5.878, 10.049], [1.112, 3.265, 10.082], [3.334, 7.184, 10.076], [-3.388, 3.271, 10.063], [-1.167, 7.186, 10.069], [-3.386, 0.647, 10.072], [-1.163, 4.567, 10.085], [-7.903, 0.649, 10.081], [-5.682, 4.558, 10.056], [-0.038, 7.843, 12.254], [-2.284, 3.953, 12.294], [-4.582, 7.821, 12.27], [-6.781, 3.883, 12.288], [-2.248, 1.305, 12.371], [-0.05, 5.268, 12.36], [-6.747, 1.267, 12.39], [-4.579, 5.214, 12.236], [-0.003, 2.588, 12.359], [2.186, 6.502, 12.397], [-4.483, 2.602, 12.279], [-2.328, 6.573, 12.347], [-3.544, 7.605, 14.654], [-2.963, 10.048, 14.515], [-5.401, 9.424, 14.451], [-7.849, 8.838, 14.594], [-1.204, 8.221, 14.62], [-2.221, 12.524, 14.72], [-4.652, 11.815, 14.406], [-7.128, 11.183, 14.754], [-0.588, 10.672, 14.569], [-5.963, 7.054, 14.622], [-3.935, 14.261, 14.507], [2.666, 13.589, 14.534], [0.258, 13.051, 14.56], [-2.202, 7.19, 16.677], [-1.564, 9.618, 16.663], [-3.965, 9.027, 16.632], [-6.391, 8.451, 16.649], [-8.816, 7.799, 16.658], [-0.836, 12.037, 16.686], [-3.289, 11.432, 16.645], [-5.671, 10.819, 16.655], [0.852, 10.208, 16.702], [-0.177, 14.438, 16.681], [-2.602, 13.882, 16.693], [-5.0, 13.225, 16.615], [1.584, 12.65, 16.69], [-0.83, 6.801, 18.735], [-0.152, 9.212, 18.735], [-2.576, 8.609, 18.735], [-5.0, 8.006, 18.735], [-7.424, 7.404, 18.735], [0.527, 11.624, 18.735], [-1.897, 11.021, 18.735], [-4.321, 10.418, 18.735], [-6.745, 9.815, 18.735], [1.206, 14.035, 18.735], [-1.218, 13.432, 18.735], [-3.642, 12.83, 18.735], [-6.067, 12.227, 18.735], [-3.61, 7.604, 20.791], [-2.931, 10.016, 20.791], [-5.356, 9.413, 20.791], [-7.78, 8.81, 20.791], [-1.186, 8.207, 20.791], [-2.253, 12.428, 20.791], [-4.677, 11.825, 20.791], [-7.101, 11.222, 20.791], [-0.507, 10.619, 20.791], [-6.034, 7.002, 20.791], [-3.998, 14.236, 20.791], [2.596, 13.633, 20.791], [0.171, 13.03, 20.791]]}, "structure_relaxed_by_DFT": {"cell_angstrom": [[4.46, 7.838, 0.0], [-9.018, 0.0, 0.0], [0.0, 0.0, 26.291]], "elements": ["W", "W", "W", "W", "Si", "Si", "Si", "Si", "Si", "Si", "Si", "Si", "W", "W", "W", "W", "Si", "Si", "Si", "Si", "Si", "Si", "Si", "Si", "W", "W", "W", "W", "Si", "Si", "Si", "Si", "Si", "Si", "Si", "Si", "W", "W", "W", "W", "Si", "Si", "Si", "Si", "Si", "Si", "Si", "Si", "Cu", "Cu", "Cu", "Cu", "Cu", "Cu", "Cu", "Cu", "Cu", "Cu", "Cu", "Cu", "Cu", "Cu", "Cu", "Cu", "Cu", "Cu", "Cu", "Cu", "Cu", "Cu", "Cu", "Cu", "Cu", "Cu", "Cu", "Cu", "Cu", "Cu", "Cu", "Cu", "Cu", "Cu", "Cu", "Cu", "Cu", "Cu", "Cu", "Cu", "Cu", "Cu", "Cu", "Cu", "Cu", "Cu", "Cu", "Cu", "Cu", "Cu", "Cu", "Cu"], "positions_angstrom": [[-1.139, 1.958, 5.678], [1.091, 5.877, 5.678], [-5.648, 1.958, 5.678], [-3.418, 5.877, 5.678], [1.142, 3.285, 5.501], [3.372, 7.204, 5.501], [-3.366, 3.285, 5.501], [-1.136, 7.204, 5.501], [-3.421, 0.632, 5.5], [-1.191, 4.55, 5.5], [-7.93, 0.632, 5.5], [-5.7, 4.55, 5.5], [-4.509, 0.0, 7.82], [-2.279, 3.919, 7.82], [0.0, 0.0, 7.82], [2.23, 3.919, 7.82], [-2.253, 1.312, 7.82], [-0.023, 5.231, 7.82], [-6.762, 1.312, 7.82], [-4.531, 5.231, 7.82], [-0.026, 2.607, 7.82], [2.204, 6.526, 7.82], [-4.535, 2.607, 7.82], [-2.305, 6.526, 7.82], [-1.138, 1.966, 10.089], [1.09, 5.867, 10.084], [-5.649, 1.954, 10.071], [-3.418, 5.879, 10.062], [1.108, 3.26, 10.104], [3.328, 7.182, 10.097], [-3.39, 3.269, 10.086], [-1.173, 7.184, 10.084], [-3.377, 0.647, 10.087], [-1.156, 4.574, 10.107], [-7.898, 0.651, 10.098], [-5.677, 4.559, 10.074], [-0.035, 7.838, 12.251], [-2.286, 3.956, 12.311], [-4.58, 7.818, 12.281], [-6.773, 3.873, 12.299], [-2.249, 1.303, 12.418], [-0.054, 5.281, 12.399], [-6.73, 1.257, 12.429], [-4.573, 5.213, 12.256], [0.005, 2.575, 12.394], [2.187, 6.487, 12.458], [-4.482, 2.588, 12.313], [-2.337, 6.58, 12.388], [-3.536, 7.587, 14.639], [-2.993, 10.049, 14.497], [-5.406, 9.445, 14.453], [-7.86, 8.86, 14.579], [-1.207, 8.242, 14.598], [-2.23, 12.554, 14.702], [-4.651, 11.819, 14.403], [-7.145, 11.19, 14.749], [-0.622, 10.694, 14.552], [-5.961, 7.08, 14.615], [-3.941, 14.276, 14.502], [2.679, 13.579, 14.52], [0.26, 13.062, 14.556], [-2.198, 7.201, 16.655], [-1.563, 9.626, 16.646], [-3.972, 9.03, 16.603], [-6.4, 8.453, 16.633], [-8.816, 7.805, 16.632], [-0.832, 12.047, 16.662], [-3.286, 11.43, 16.619], [-5.673, 10.826, 16.635], [0.848, 10.213, 16.684], [-0.176, 14.445, 16.664], [-2.602, 13.885, 16.68], [-4.996, 13.23, 16.601], [1.587, 12.662, 16.677], [-0.823, 6.806, 18.71], [-0.145, 9.218, 18.71], [-2.569, 8.615, 18.71], [-4.993, 8.012, 18.71], [-7.417, 7.409, 18.71], [0.534, 11.629, 18.71], [-1.89, 11.026, 18.71], [-4.314, 10.423, 18.71], [-6.738, 9.82, 18.71], [1.213, 14.041, 18.71], [-1.211, 13.438, 18.71], [-3.636, 12.835, 18.71], [-6.06, 12.232, 18.71], [-3.603, 7.61, 20.766], [-2.924, 10.021, 20.766], [-5.348, 9.419, 20.766], [-7.773, 8.816, 20.766], [-1.179, 8.213, 20.766], [-2.246, 12.433, 20.766], [-4.67, 11.83, 20.766], [-7.094, 11.227, 20.766], [-0.5, 10.624, 20.766], [-6.027, 7.007, 20.766], [-3.991, 14.242, 20.766], [2.602, 13.639, 20.766], [0.178, 13.036, 20.766]]}, "run_times": ["search of a film's placings with PET-MAD (100 atoms): 53 s on 16 vCPUs (Intel Xeon).", "r²SCAN+rVV10 relaxation of a slab, 5 runs (48 to 100 atoms): 78 to 195 s each on 16 vCPUs (AMD EPYC, Intel Xeon)."]}